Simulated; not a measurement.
{"formula": "Mg4Au5Ga", "space_group": "P4/mmm", "property": "plasma frequency and Fermi velocity", "method": {"name": "r²SCAN", "program": "The DFT code and BoltzTraP2 26.3.1", "known_error": "In our tests on 28 metals, its plasma frequencies missed the measured ones by 13% in the median and were mostly too high, most of all in the magnets Fe and FeSn, at 1.7 and 2.6 times the measured."}, "notes": ["BoltzTraP2 interpolated the bands from 795 irreducible k-points. The sums over the Fermi surface are at 300 K, without spin–orbit coupling. The plasma frequency is Drude's, unscreened. All electrons are taken to have one mean free path λ, which isn't calculated. Correlations that make electrons heavier are left out."], "values": {"plasma_frequency_eV": 7.41, "rms_fermi_velocity_1e5_m_per_s": 11.5, "resistivity_times_mean_free_path_1e-16_ohm_m2": 10.8, "lowest_plasma_frequency_eV": 6.97, "highest_plasma_frequency_eV": 7.62, "resistivity_times_mean_free_path_along_best_axis_1e-16_ohm_m2": 10.3, "resistivity_times_mean_free_path_along_worst_axis_1e-16_ohm_m2": 11.9}, "structure": {"cell": {"a": 3.312, "c": 15.879}, "sites": [["Mg", "2g", 0, 0, 0.1012], ["Mg", "2g", 0, 0, 0.3026], ["Au", "1c", 0.5, 0.5, 0], ["Au", "2h", 0.5, 0.5, 0.2021], ["Au", "2h", 0.5, 0.5, 0.4018], ["Ga", "1b", 0, 0, 0.5]], "relaxed_in": "r²SCAN", "starting_structure": "a calculated one from the Alexandria database"}, "ground_state": {"method": "r²SCAN", "program": "dft", "energy_above_hull_meV_per_atom": 38, "magnetic_order": "none"}, "notes_on_the_results": {"notes": ["The plasma frequency is 7.62 eV in the ab plane and 6.97 along c, with a root mean square of 7.41. On their own k-mesh, these sums have 0.28 states per eV and atom at the Fermi level.", "The resistivity times λ is 10.3 × 10⁻¹⁶ Ω m² in the ab plane and 11.9 along c, with a harmonic mean of 10.8."]}, "run_times": {"this_property": ["r²SCAN single point with band energies (10 atoms, 288 k-points, bands at 56 k-points): 18 s on 4 vCPUs (AMD EPYC).", "r²SCAN single point with band energies, 6 runs (10 atoms, 288 k-points): from 10 s (bands at 128 k-points) to 25 s (bands at 795 k-points) on 16 vCPUs (AMD EPYC), summing to 1.8 min.", "BoltzTraP2, band interpolation and Boltzmann transport, 4 runs (10 atoms, 6 bands): from 13 s (128 irreducible k-points) to 21 s (795 irreducible k-points) on 4 vCPUs (AMD EPYC), summing to 64 s.", "Together these used 34 vCPU-minutes."]}}